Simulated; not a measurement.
{"subject": "Diffusion of one Sn adatom at an A step (with a square microfacet) of Rh(111)", "series": ["Adatoms at an A step (with a square microfacet) of Rh(111), in which the adatom changes", "Sn adatoms at an A step (with a square microfacet) of metals' close-packed faces, in which the substrate's metal changes"], "substrate": "The cell has Rh₈₀ and one adatom, in 10.69 × 11.02 Å at 90°, and is 24.1 Å high. It was cut from the fcc crystal (a = 3.780 Å in PBEsol), with close-packed rows along x, and its lowest 40 atoms are held. The slab is the vicinal (3 2 2) face, whose straight steps have no kinks and lie only four or five rows apart. The clean slab was relaxed in each semilocal method, also from one random shake, which found nothing lower by over 0.02 eV. No other reconstruction was tried, whatever the real face does.", "method": {"PBEsol": "Plane-wave PAW in the DFT code, with a cutoff of 420 eV (the middle of a smooth one), 3 × 3 k-points centred on Γ, Gaussian smearing of 0.15 eV extrapolated to zero, and a dipole correction. Sites and saddles were run without spin, unless a test of each found a lower magnetic state. Each site and saddle is converged to 0.03 eV/Å on DFT's own forces, and each saddle's DFT curvature along its path is negative or nearly zero, unless a doubt says otherwise. Forces had an SCF tolerance of 1e-6 eV an atom, which is looser than the default. Each energy had the default, and the program's search for lower electronic states. In a magnetic slab that search keeps the order of the slab's moments.", "r²SCAN+rVV10": "Converged in the same way at its own lattice constant (+0.2%), with a cutoff of 450 eV. Its points began at PBEsol's, and it had no search of its own for other sites or paths.", "RPBE": "Converged in the same way at its own lattice constant (+1.9%), with a cutoff of 420 eV. Its points began at PBEsol's, and it had no search of its own for other sites or paths.", "search": "The learned potential PET-MAD-S v1.6.0, corrected to this case's 30 PBEsol points, proposed the structures. From 18 unlike places it found 6 sites and traced 4 paths between sites, and 3 exchanges with one surface atom, of which DFT followed the lowest if it came within about 0.6 eV of the hops. Every energy here is DFT's, but which sites a saddle joins, and the stability of each point in other directions, rest on that corrected potential.", "left_out": "The energies have no zero-point or thermal part, and no spin–orbit coupling. The cell is neutral, and the surface has no defects but those named."}, "known_errors": ["Against 5 measured barriers along steps, r²SCAN+rVV10's median error is 35% (0.27 eV), and against 10 measured Ehrlich–Schwoebel barriers it is 0.15 eV (120% of their mean size), with 0.68 eV the worst. PBEsol's are 39% and 136%, and RPBE's 30% and 98%. Always guessing the median measured value would err by 18% and 0.05 eV (44%), so both miss our marks. It was noticed afterwards that one measured descent probably counts from a trap at the step's brink. Counted so, r²SCAN+rVV10's median error falls to 0.10 eV (85%), which still misses. Real steps have kinks, at which descent can be easier. On flat faces, mostly of metals, r²SCAN+rVV10's barriers have a median error of 26% against 87 measurements, which misses our mark of 20%.", "Against 26 measured adsorption energies of metal atoms, nearly all on metals, r²SCAN+rVV10's median error is 26% (0.53 eV; always guessing the measured median gives 15%), and it binds too strongly in 21. That misses our mark of 10%.", "A harder search from other starts, begun on another potential, was made for 7 random cases of this sort (1 slower one had not ended, and may do worse). It changed none of 27 barriers by over 0.03 eV, and 1 more had a value in only one of the searches. Rearranged structures are only met by chance, and it met one over 0.1 eV below the usual search's lowest in none of those cases.", "In 4 random cases at steps, one more layer with a finer k-mesh and more vacuum changed barriers by a mean of 0.02 eV (4% of their mean size) and at most 0.05 eV, and adsorption energies by a mean of 0.01 eV (1% or less of their mean size) and at most 0.01 eV. It changed one case's Ehrlich–Schwoebel barriers by more, from +0.09 to -0.06 eV by a hop, and from -0.07 to -0.16 by exchange. Wider terraces weren't tried. "], "meanings": "An adsorption energy is from the clean slab and the free atom, and is negative where the atom binds. The terrace's hop runs along the step, between the first and second rows behind the edge's own. A barrier for descending counts from the lowest site at the brink, or from the terrace's if the brink has none. An Ehrlich–Schwoebel barrier is the descent's saddle less that of the terrace's hop. In an exchange the adatom takes the place of an atom of the edge, and pushes it out to the step's foot. Exchange on the terrace and along the foot isn't covered, though on some (100) faces it is the terrace's easier move.", "doubts": ["Some of these results are doubtful; see the notes after them."], "energies_eV": {"barrier for hopping on the terrace": {"PBEsol": 0.129, "r²SCAN+rVV10": 0.13, "RPBE": 0.114}, "barrier for hopping along the step's foot": {"PBEsol": 0.468, "r²SCAN+rVV10": 0.457, "RPBE": 0.404}, "barrier for descending by a hop": {"PBEsol": 0.464, "r²SCAN+rVV10": 0.453, "RPBE": 0.382}, "Ehrlich–Schwoebel barrier, by a hop": {"PBEsol": 0.405, "r²SCAN+rVV10": 0.431, "RPBE": 0.333}, "barrier for descending by exchange": {"PBEsol": 0.769, "r²SCAN+rVV10": 0.712, "RPBE": 0.689}, "Ehrlich–Schwoebel barrier, by exchange": {"PBEsol": 0.71, "r²SCAN+rVV10": 0.69, "RPBE": 0.639}, "energy at the step's foot, from the terrace": {"PBEsol": -1.07, "r²SCAN+rVV10": -1.056, "RPBE": -0.839}, "adsorption energy at the step's foot": {"PBEsol": -6.101, "r²SCAN+rVV10": -6.018, "RPBE": -4.933}}, "agreement_between_methods": ["The barrier for hopping along the step's foot spans 0.064 eV among these 3 methods, or 14% of their mean size.", "The adsorption energy at the step's foot spans 1.168 eV among these 3 methods, or 21% of their mean size.", "Of descent by a hop and descent by exchange, descent by a hop is lower in PBEsol, r²SCAN+rVV10 and RPBE.", "They agree on the sign of each energy that more than one of them gives."], "rates_per_second": {"about": "At 25, 100, 250 and 400 °C, for crossing one copy of that saddle from the site that its barrier counts from, by transition-state theory with no tunnelling or recrossing. Every method takes PBEsol's prefactors, which treat the adatom alone, on a held slab, as a quantum harmonic oscillator. The prefactors haven't been checked against measurements, and an error of 0.1 eV in a barrier changes a rate 49-fold at 25 °C and 5.6-fold at 400 °C.", "hopping on the terrace": {"prefactor": "1.5e12, 1.5e12, 1.5e12, 1.5e12 (from vibrations of 2.1, 2.1 and 4.8 THz at the site, and 2.7 and 4.9 THz across the saddle)", "note": "The barrier is under 3 kT from 250 °C in PBEsol, r²SCAN+rVV10 and RPBE. The motion is then no longer by separate hops, and the rate is only a scale.", "PBEsol": "1.0e10, 2.8e10, 8.9e10, 1.7e11", "r²SCAN+rVV10": "9.8e9, 2.7e10, 8.7e10, 1.6e11", "RPBE": "1.8e10, 4.5e10, 1.2e11, 2.2e11", "fastest_over_slowest": "1.9, 1.6, 1.4, 1.3"}, "hopping along the step's foot": {"prefactor": "3.0e12, 3.0e12, 3.0e12, 3.0e12 (from vibrations of 2.5, 3.5 and 4.1 THz at the site, and 2.6 and 4.6 THz across the saddle)", "PBEsol": "3.7e4, 1.4e6, 9.3e7, 9.4e8", "r²SCAN+rVV10": "5.7e4, 2.0e6, 1.2e8, 1.1e9", "RPBE": "4.5e5, 1.0e7, 3.8e8, 2.8e9", "fastest_over_slowest": "12, 7.3, 4.1, 3"}, "descending by a hop": {"prefactor": "1.4e12, 1.4e12, 1.4e12, 1.4e12 (from vibrations of 1.8, 2.1 and 4.8 THz at the site, and 2.6 and 5.0 THz across the saddle)", "PBEsol": "2.0e4, 7.5e5, 4.7e7, 4.7e8", "r²SCAN+rVV10": "3.1e4, 1.1e6, 6.0e7, 5.6e8", "RPBE": "4.9e5, 9.6e6, 2.9e8, 1.9e9", "fastest_over_slowest": "24, 13, 6.2, 4.1"}, "descending by exchange": {"prefactor": "1.5e12, 1.5e12, 1.5e12, 1.5e12 (assumed to be that for hopping on the terrace, so these rates may be tenfold off or more)", "PBEsol": "1.6e-1, 6.4e1, 6.1e4, 2.7e6", "r²SCAN+rVV10": "1.4e0, 3.7e2, 2.1e5, 7.2e6", "RPBE": "3.5e0, 7.7e2, 3.6e5, 1.1e7", "fastest_over_slowest": "23, 12, 5.9, 4"}}, "sites_and_saddles_in_PBEsol": {"terrace site": {"nearest_neighbours_A": "3 Rh at 2.62", "distance_beyond_the_edge's_row_A": -2.99, "height_over_the_edge's_row_A": 2.16, "most_displaced_atom_of_the_slab": "Rh, by 0.07 Å", "adatom's_Bader_charge_e": 0.55, "adatom's_Hirshfeld_moment_muB": 0.0, "change_in_the_work_function_eV": -0.26, "atoms_around_the_adatom_A": "Sn 0.00 0.00 0.00; Rh 1.38 -1.18 -1.89; Rh -1.39 -1.18 -1.89; Rh 0.00 1.17 -2.35; Rh 0.00 -3.38 -1.51; Rh 2.68 1.11 -2.36; Rh -2.68 1.11 -2.36"}, "saddle on the terrace": {"energy_over_the_terrace_site_eV": 0.129, "nearest_neighbours_A": "2 Rh at 2.56", "distance_beyond_the_edge's_row_A": -3.38, "height_over_the_edge's_row_A": 2.2, "most_displaced_atom_of_the_slab": "Rh, by 0.08 Å", "adatom's_Bader_charge_e": 0.55, "adatom's_Hirshfeld_moment_muB": 0.0, "change_in_the_work_function_eV": -0.26, "adatom's_rough_share_of_the_motion_along_the_path": 0.96, "atoms_around_the_adatom_A": "Sn 0.00 0.00 0.00; Rh 0.70 -1.60 -1.87; Rh -0.70 0.78 -2.34; Rh 1.98 0.71 -2.28; Rh -2.01 -1.53 -1.83; Rh -0.68 -3.77 -1.48; Rh 3.35 -1.54 -1.88; Rh -3.36 0.72 -2.33; Rh 0.66 3.01 -2.78"}, "site at the brink": {"energy_over_the_terrace_site_eV": 0.07, "nearest_neighbours_A": "2 Rh at 2.61, 1 Rh at 2.66", "distance_beyond_the_edge's_row_A": -1.51, "height_over_the_edge's_row_A": 2.18, "most_displaced_atom_of_the_slab": "Rh, by 0.05 Å", "adatom's_Bader_charge_e": 0.53, "adatom's_Hirshfeld_moment_muB": 0.0, "change_in_the_work_function_eV": -0.26, "atoms_around_the_adatom_A": "Sn 0.00 0.00 0.00; Rh 1.36 0.31 -2.20; Rh -1.36 0.31 -2.21; Rh 0.00 -1.95 -1.82; Rh 0.00 2.56 -2.67; Rh -2.69 -1.92 -1.83; Rh 2.70 -1.92 -1.83"}, "saddle of the descent by a hop": {"energy_over_the_terrace_site_eV": 0.534, "nearest_neighbours_A": "2 Rh at 2.53", "distance_beyond_the_edge's_row_A": 0.82, "height_over_the_edge's_row_A": 2.01, "most_displaced_atom_of_the_slab": "Rh, by 0.04 Å", "adatom's_Bader_charge_e": 0.52, "adatom's_Hirshfeld_moment_muB": 0.0, "change_in_the_work_function_eV": -0.32, "adatom's_rough_share_of_the_motion_along_the_path": 0.99, "atoms_around_the_adatom_A": "Sn 0.00 0.00 0.00; Rh -1.36 0.41 -2.10; Rh 1.36 0.41 -2.10; Rh 0.00 2.62 -2.53; Rh -1.34 -1.63 -3.79; Rh 1.34 -1.63 -3.79; Rh 0.00 0.63 -4.32"}, "saddle of the descent by exchange": {"energy_over_the_terrace_site_eV": 0.839, "nearest_neighbours_A": "1 Rh at 2.52, 1 Rh at 2.54, 1 Rh at 2.77, 1 Rh at 2.79", "distance_beyond_the_edge's_row_A": -0.64, "height_over_the_edge's_row_A": 1.59, "most_displaced_atom_of_the_slab": "Rh, by 1.20 Å, with its neighbours 1 Rh at 2.40, 1 Rh at 2.43, 1 Sn at 2.52, 1 Rh at 2.71 Å", "adatom's_Bader_charge_e": 0.49, "adatom's_Hirshfeld_moment_muB": 0.0, "change_in_the_work_function_eV": -0.18, "adatom's_rough_share_of_the_motion_along_the_path": 0.3, "atoms_around_the_adatom_A": "Sn 0.00 0.00 0.00; Rh 1.06 -1.93 -1.23; Rh -0.97 1.41 -1.87; Rh -2.22 -0.94 -1.37; Rh 1.73 1.28 -1.77; Rh 3.26 -0.90 -1.37; Rh -0.91 -0.70 -3.60; Rh 1.73 -0.71 -3.56"}, "site at the step's foot": {"energy_over_the_terrace_site_eV": -1.07, "nearest_neighbours_A": "2 Rh at 2.69, 1 Rh at 2.70, 2 Rh at 2.73", "distance_beyond_the_edge's_row_A": 2.39, "height_over_the_edge's_row_A": 0.14, "most_displaced_atom_of_the_slab": "Rh, by 0.08 Å", "adatom's_Bader_charge_e": 0.54, "adatom's_Hirshfeld_moment_muB": 0.0, "change_in_the_work_function_eV": -0.09, "atoms_around_the_adatom_A": "Sn 0.00 0.00 0.00; Rh 1.37 0.28 -2.30; Rh -1.37 0.28 -2.30; Rh 0.00 -1.98 -1.83; Rh 1.35 2.30 -0.58; Rh -1.36 2.30 -0.58; Rh 0.00 2.55 -2.80; Rh 2.69 -1.98 -1.90; Rh -2.69 -1.98 -1.90"}, "saddle along the step's foot": {"energy_over_the_terrace_site_eV": -0.602, "nearest_neighbours_A": "1 Rh at 2.56, 3 Rh at 2.77", "distance_beyond_the_edge's_row_A": 2.84, "height_over_the_edge's_row_A": 0.09, "most_displaced_atom_of_the_slab": "Rh, by 0.14 Å", "adatom's_Bader_charge_e": 0.55, "adatom's_Hirshfeld_moment_muB": 0.0, "change_in_the_work_function_eV": -0.11, "adatom's_rough_share_of_the_motion_along_the_path": 0.98, "atoms_around_the_adatom_A": "Sn 0.00 0.00 0.00; Rh 0.01 0.78 -2.44; Rh 0.01 2.69 -0.63; Rh -1.35 -1.52 -1.88; Rh 1.36 -1.52 -1.88; Rh -2.68 0.73 -2.30; Rh 2.69 0.73 -2.30; Rh -2.67 2.74 -0.64; Rh 2.68 2.74 -0.64; Rh 0.01 -3.82 -1.48"}}, "clean_surface": {"work_function_eV": {"PBEsol": 5.1, "r²SCAN+rVV10": 5.03, "RPBE": 4.79}, "largest_Hirshfeld_moment_of_an_atom_muB": {"PBEsol": 0.0, "r²SCAN+rVV10": 0.74, "RPBE": 0.0}}, "free_atom": {"moment_muB": {"PBEsol": 2.0, "r²SCAN+rVV10": 2.0, "RPBE": 2.0}, "has_fractional_occupations_in": ["PBEsol"]}, "notes_on_the_results": {"doubts": ["The clean slab is magnetic in r²SCAN+rVV10 (up to 0.74 μB on an atom), but not in PBEsol and RPBE. That magnetism may be an error of the functional, which its values then carry."]}, "run_times": ["r²SCAN+rVV10 relaxation of a bulk metal in the DFT code (1 atoms): 9 s on 8 vCPUs (AMD EPYC).", "r²SCAN+rVV10 relaxation of a clean slab (80 atoms): 2,381 s on 16 vCPUs (AMD EPYC).", "PBEsol relaxation of a bulk metal in the DFT code (1 atoms): 8 s on 8 vCPUs (AMD EPYC).", "PBEsol relaxation of a clean slab, 2 runs (80 atoms): 177 to 420 s each on 16 vCPUs (AMD EPYC).", "search for sites and paths on the learned potential PET-MAD-S v1.6.0 (81 atoms): 422 s on 8 vCPUs (AMD EPYC).", "PBEsol single points that steer the search in the DFT code, 4 runs (81 atoms): 10 to 18 s each on one H100.", "search for sites and paths on the learned potential PET-MAD-S v1.6.0, corrected to the DFT points so far, 3 runs (81 atoms): 128 to 330 s each on 8 vCPUs (AMD EPYC, Intel Xeon).", "PBEsol points that settle a minimum, and its search for lower states, in the DFT code, 4 runs (81 atoms): 33 to 40 s each on one H100.", "PBEsol points that settle a saddle, and its search for lower states, in the DFT code, 4 runs (81 atoms): 33 to 51 s each on one H100.", "PBEsol single point of a clean slab, with the search for lower states, in the DFT code (80 atoms): 501 s on 16 vCPUs (AMD EPYC).", "PBEsol states of a free atom in the DFT code (1 atoms): 70 s on 8 vCPUs (AMD EPYC).", "PBEsol single points for the adatom's vibrations in the DFT code, 6 runs (81 atoms): 19 to 33 s each on one H100.", "r²SCAN+rVV10 single point of a clean slab, with the search for lower states, in the DFT code (80 atoms): 631 s on 16 vCPUs (AMD EPYC).", "r²SCAN+rVV10 states of a free atom in the DFT code (1 atoms): 148 s on 8 vCPUs (AMD EPYC).", "r²SCAN+rVV10 points that settle a minimum, and its search for lower states, in the DFT code, 3 runs (81 atoms): 47 to 69 s each on one H100.", "r²SCAN+rVV10 points that settle a saddle, and its search for lower states, in the DFT code, 4 runs (81 atoms): 58 to 80 s each on one H100.", "RPBE relaxation of a bulk metal in the DFT code (1 atoms): 8 s on 8 vCPUs (AMD EPYC).", "RPBE relaxation of a clean slab, 2 runs (80 atoms): 194 to 525 s each on 16 vCPUs (AMD EPYC).", "RPBE single point of a clean slab, with the search for lower states, in the DFT code (80 atoms): 476 s on 16 vCPUs (AMD EPYC).", "RPBE states of a free atom in the DFT code (1 atoms): 39 s on 8 vCPUs (AMD EPYC).", "RPBE points that settle a minimum, and its search for lower states, in the DFT code, 3 runs (81 atoms): 33 to 40 s each on one H100.", "RPBE points that settle a saddle, and its search for lower states, in the DFT code, 4 runs (81 atoms): 37 to 41 s each on one H100."]}